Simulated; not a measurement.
{"formula": "C18H9N5", "space_group": "P-1", "property": "effective masses", "method": {"name": "r²SCAN+rVV10 without spin–orbit coupling or phonons, as the bare bands' conductivity masses, averaged over each edge's carriers at 300 K", "program": "The DFT code and BoltzTraP2 26.3.1"}, "notes": ["A carrier's mass is the harmonic mean over directions.", "The distance to the next band is the least at one k-point, among the states within 0.1 eV of the edge.", "A density-of-states mass gives the effective density of states at 300 K, and can lie under the conductivity mass where a band isn't parabolic.", "Values are capped at 50 mₑ. A heavier mass is only rough, and the interpolation's noise can make it far too light.", "Coordinates of k are in the reciprocal axes of the conventional cell."], "caution": "The crystal's structure or ground state is in some doubt; see the notes after the results.", "structure": {"cell": {"a": 6.915, "b": 7.6, "c": 13.241, "alpha": 78.84, "beta": 77.65, "gamma": 75.14}, "sites": [["C", "2i", 0.1192, 0.263, 0.0986], ["C", "2i", 0.1467, 0.0437, 0.2733], ["C", "2i", 0.1653, 0.0868, 0.166], ["C", "2i", 0.1637, 0.8059, 0.4255], ["C", "2i", 0.184, 0.8575, 0.3154], ["C", "2i", 0.2246, 0.0571, 0.9922], ["C", "2i", 0.2259, 0.9531, 0.0986], ["C", "2i", 0.2398, 0.7216, 0.2486], ["C", "2i", 0.265, 0.7678, 0.1397], ["C", "2i", 0.2709, 0.5334, 0.2937], ["C", "2i", 0.2892, 0.9861, 0.899], ["C", "2i", 0.3007, 0.0916, 0.7933], ["C", "2i", 0.3012, 0.28, 0.7744], ["C", "2i", 0.3041, 0.3772, 0.6743], ["C", "2i", 0.3152, 0.0032, 0.7072], ["C", "2i", 0.3105, 0.2893, 0.5903], ["C", "2i", 0.3191, 0.1012, 0.6072], ["C", "2i", 0.3479, 0.792, 0.9034], ["H", "2i", -0.0099, 0.5408, 0.0851], ["H", "2i", 0.018, 0.4271, 0.2102], ["H", "2i", 0.1023, 0.1469, 0.325], ["H", "2i", 0.3146, 0.6584, 0.0922], ["H", "2i", 0.3045, 0.3485, 0.8381], ["H", "2i", 0.311, 0.3657, 0.5123], ["H", "2i", 0.3044, 0.5226, 0.6607], ["H", "2i", 0.3221, 0.8567, 0.7187], ["H", "2i", 0.3256, 0.0306, 0.5425], ["N", "2i", 0.0475, 0.4235, 0.1327], ["N", "2i", 0.1467, 0.7669, 0.5153], ["N", "2i", 0.1514, 0.2419, 0.9986], ["N", "2i", 0.2919, 0.3805, 0.3312], ["N", "2i", 0.3953, 0.6346, 0.9016]], "relaxed_in": "r²SCAN+rVV10", "starting_structure": "a measured one from the Crystallography Open Database"}, "values": {"electron_mass_mₑ": 13, "electron_masses_by_direction_mₑ": {"at 15° from [01−1]": 6.6, "at 13° from [111]": 18, "at 25° from the normal to the bc plane": 41}, "electron_density_of_states_mass_mₑ": 10, "effective_density_of_conduction_states_at_300_K_per_cm3": 8e+20, "conduction_bottom_at": "zone-boundary point k = (0.5, 0, 0.5)", "distance_to_the_next_conduction_band_eV": 0.03, "hole_mass_mₑ": 16, "hole_masses_by_direction_mₑ": {"at 10° from [110]": 9.3, "at 6° from [1−10]": 15, "at 4° from the normal to the ab plane": "over 50"}, "hole_density_of_states_mass_mₑ": 9.4, "effective_density_of_valence_states_at_300_K_per_cm3": 7.2e+20, "valence_top_at": "zone-boundary point k = (0, 0.5, 0)", "distance_to_the_next_valence_band_eV": 0.0}, "ground_state": {"method": "r²SCAN+rVV10", "program": "dft", "energy_above_hull_meV_per_atom": 274, "magnetic_order": "none"}, "notes_on_the_results": {"notes": ["Holes, whose edge lies at the zone-boundary point k = (0, 0.5, 0): 9.32 mₑ at 10° from [110], 15.3 at 6° from [1−10] and 50 at 4° from the normal to the ab plane, with a harmonic mean of 15.6. Their density-of-states mass, with all bands and valleys, is 9.36 mₑ. At the edge's own wavevector, the next band lies 0.02 eV lower. Among the states within 0.1 eV of the edge, that vertical distance falls to zero.", "The remaining notes are on the crystal's structure and ground state.", "Its volume ends 6% smaller than in the measured structure from which it began. The calculation leaves out thermal and zero-point expansion.", "In our tests on crystals of molecules, so narrow a gap in r²SCAN+rVV10 was typically 25 to 40% narrower than HSE06's, which may itself be too narrow."], "on_the_method": {"known_error": "We have no test on crystals of molecules or on bands as narrow as its electrons' and holes', whose masses depend strongly on the functional, and whose real carriers often hop as small polarons."}}, "run_times": {"this_property": ["r²SCAN+rVV10 single point with band energies, 4 runs (64 atoms, 18 k-points): from 26 s (bands at 46 k-points) to 97 s (bands at 320 k-points) on 16 vCPUs (Intel Xeon), summing to 5.0 min.", "BoltzTraP2, band interpolation and Boltzmann transport (64 atoms, 4 bands, 310 irreducible k-points): 3 s on 4 vCPUs (Intel Xeon).", "Together these used 80 vCPU-minutes."]}}